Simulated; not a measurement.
{"formula": "Te3Br", "space_group": "P-1", "property": "orbital make-up of the electronic states", "method": {"name": "r²SCAN+rVV10, with Löwdin's projections of the states", "program": "our DFT code", "known_error": "In our tests on 61 crystals, our DFT code and VASP agreed within 0.05 eV on a centre and 1 point on a share nine times in ten, but another choice of orbitals often changes a share by 10 to 60% of itself, and typically moves a centre by 0.1 eV, or by 0.3 for an early metal's d and 0.7 for a metal's p."}, "notes": ["Our DFT code projects the states on free atoms' orbitals, made orthogonal by Löwdin's method, and our own script averages over energy, so counts and shares are approximate.", "A shell's centre is the mean energy of the middle 80% of its filled states, over all its element's atoms, and its marks are the means around their 10% and 90% points. Its count includes its share of the bonds, so a formally empty shell has one too.", "Energies are from the valence-band top, and states are counted down to −17 eV. A shell may have gaps between its marks, so its centre is a mean and needn't be a level. Weight in a distant band can pull a mark far out, and the centre too.", "The shares of the highest filled and the lowest empty state are means over any states that are degenerate with them. Those within 0.3 eV can differ, since a flatter band nearby can outweigh that state.", "The rest of the states lies in shells that aren't named, such as most elements' outer s, or in no orbital, as between the atoms.", "These states are calculated without spin–orbit coupling, which would split Br 4p and Te 5p.", "The remaining notes are on the crystal's structure and ground state.", "Without spin–orbit coupling, a narrow gap in r²SCAN+rVV10 of a compound of Sb, Te, Hg or Tl can be too wide as well as too narrow."], "values": {"filled_shells": {"Te 5s": {"electrons_per_atom": 1.9, "centre_eV": -11.3, "lower_mark_eV": -13.6, "upper_mark_eV": -6.4}, "Te 5p": {"electrons_per_atom": 3.8, "centre_eV": -3.1, "lower_mark_eV": null, "upper_mark_eV": -0.8}, "Br 4p": {"electrons_per_atom": 5.5, "centre_eV": -2.27, "lower_mark_eV": -4.3, "upper_mark_eV": -1.1}}, "shares_within_0.3_eV_of_the_valence_band_top_percent": {"Te 5p": 87, "Br 4p": 9, "Te 5s": 2, "the rest": 2}, "shares_within_0.3_eV_of_the_conduction_band_bottom_percent": {"Te 5p": 90, "Br 4p": 3, "Te 5s": 2, "the rest": 5}, "shares_of_the_highest_filled_state_percent": {"Te 5p": 83, "Br 4p": 12, "Te 5s": 2, "the rest": 3}, "shares_of_the_lowest_empty_state_percent": {"Te 5p": 88, "Br 4p": 5, "Te 5s": 2, "the rest": 5}}, "structure": {"cell": {"a": 6.759, "b": 6.854, "c": 6.875, "alpha": 105.78, "beta": 93.8, "gamma": 103.71}, "sites": [["Te", "2i", 0.0315, 0.161, 0.4031], ["Te", "2i", 0.3255, 0.6946, 0.425], ["Te", "2i", 0.3194, 0.4764, 0.7193], ["Br", "2i", 0.3286, 0.1696, 0.9568]], "relaxed_in": "r²SCAN+rVV10", "starting_structure": "a calculated one from the Alexandria database"}, "ground_state": {"method": "r²SCAN+rVV10", "program": "our DFT code", "energy_above_hull_meV_per_atom": 43, "magnetic_order": "none"}, "notes_on_the_results": {"notes": ["Part of Te 5p lies far down, among the s bands, which pull its lower mark down to −6.8 eV, so that isn't given as a value."]}, "run_times": {"this_property": ["Our DFT code, r²SCAN+rVV10 single point with density of states (8 atoms, 5×5×5 k-mesh, 9×9×9 k-mesh for the density of states): 67 s on 16 vCPUs (Intel Xeon)."]}}